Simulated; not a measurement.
{"material": "amorphous SiO₂/largely crystalline HfO₂ with an oxide layer of 50% Be and 50% La, at 3.6×10¹⁴ cations/cm²", "family": "thinner and thicker dipole layers between amorphous silica and largely crystalline hafnia", "design": {"dopant": "La", "codopant": "Be", "share": 50, "cations": 4}, "added_cations_1e14_per_cm2": {"Be": 1.81, "La": 1.81}, "method": "Learned potentials made this structure. NEP89 quenched the two films, and PET-MAD relaxed them, and then, with every mass set to 25 u, melted the middle of the stack at 5000 K, held it at 3200 K for 4.5 ps, cooled it to 1400 K in 9 ps and then to 100 K, and relaxed it. r²SCAN at 500 eV (PAW, Γ point, dipole correction) then relaxed it for up to 12 steps, towards 0.12 eV/Å. Atoms tagged 0 stayed where the potentials put them, and those tagged 2 moved as one body. The undoped stacks' and crystalline oxides' values were calculated beforehand in the DFT code, with the same PAW files. A threshold shift is the vacuum step of a blank, which is the same stack with a layer of HfO₂, less this stack's. The blank's layer has as many cations as this one. What HSE06 adds to the blank is taken from a blank with eight. No cell was tested for whether bonds still join the silica to the hafnia.", "check_against_measurements": "At this dose the method failed its check. With La, Al and Y, mean shifts from the blank were 0.165 V off, where predicting no shift gives 0.166, though the three came out in the measured order. From the stack with no layer, which wasn't the check's zero, they were 0.05 V off. The measured values were interpolated or scaled from other doses, and the other elements and quantities are unchecked at this one. No measured shift was compared for Be. Measured with La alone, in other stacks: −55 mV for each 10¹⁴/cm² (Suarez-Segovia et al., IEEE Electron Device Letters), and −0.35 V from a cap of unknown dose (Sato et al., VLSI Symposium 2008).", "limits": "There is no silicon channel, gate metal or fixed charge, and the layer was put at the interface by hand. The potentials have no explicit long-range electrostatics. PET-MAD's energies favour large dipoles more than r²SCAN's do, so it probably exaggerates differences between layers. The slab's free faces can set its gap. The melt's height is fixed by an assumed volume for each oxide, which the added thickness mostly repeats.", "note": "This is one small glass. Its step scatters from glass to glass by 0.6 to 1.2 V, depending on the layer, so only the mean of many is a prediction. A state's shares are as the DFT code divides it among the atoms, and another division would give other shares.", "zero_of_the_shifts": "The blank only adds HfO₂ to HfO₂, which should shift nothing, yet its vacuum step lies 0.21 ± 0.05 V from that of the stack with no layer, for an unknown cause. So the zero of these shifts is unsure by about that much, and those from the blank were mostly more negative than the measured ones.", "threshold_shift_of_all_cells_V": {"mean": -0.301, "standard_error": 0.077, "cells": 127, "mean_from_the_stack_with_no_layer": -0.089}, "r2SCAN": {"vacuum_step_hafnia_less_silica_eV": 0.007, "slab_gap_eV": 3.786, "highest_filled_state_shares": {"O": 0.96, "Si": 0.0, "Hf": 0.04, "Be": 0.0, "La": 0.0}, "lowest_empty_state_shares": {"O": 0.3, "Si": 0.01, "Hf": 0.25, "Be": 0.01, "La": 0.43}, "threshold_shift_V": -1.336, "largest_force_left_eV_per_angstrom": 0.104, "dopants": {"Be": {"effective_coordination_number": 2.96, "oxygen_bond_angstrom": 1.581, "share_of_its_oxygens_on_Si": 0.4, "share_of_its_oxygens_on_Hf": 0.8}, "La": {"effective_coordination_number": 5.01, "oxygen_bond_angstrom": 2.429, "share_of_its_oxygens_on_Si": 0.45, "share_of_its_oxygens_on_Hf": 0.91}}, "Si_O_Si_bridges": 42, "oxygens_on_one_Si": 12, "O_O_bonds": 0}, "structure_from_the_learned_potentials": {"cell_angstrom": [10.5, 10.5, 27.0], "elements": "O Si O O Si O O O Si O O O Si Si O O Si O O Si Si Si O O O O O O O Si Si O O Si O Si Si O Si O O O O O O O Si O O Si O Si O Si O Si O O O Si O O O Si O O Si Si O O O O O O Hf O O Hf O Hf O Hf O O Hf O O O O O O Hf O O Hf Hf O O Hf O Hf O O O O O O Hf Hf Hf O Hf O Hf Hf O Hf O O O O Hf O O O Hf Hf O O Hf O O O Hf O O Hf O O O Hf O O O O Be O O Be La La O O", "tags": "111010011110011110000000011011011100110100001000111110100110100100001011222122221211212122112121111122112111112221121122112212211222121112221221111111111", "positions_angstrom": [[0.858, 9.488, 11.684], [10.222, 10.495, 11.109], [5.927, 6.084, 8.932], [5.727, 4.44, 7.096], [5.983, 8.052, 10.785], [9.86, 3.636, 5.696], [4.069, 10.345, 7.435], [7.437, 7.77, 10.093], [2.438, 1.479, 13.903], [6.868, 3.837, 9.48], [5.816, 7.013, 12.018], [3.89, 1.062, 5.092], [5.192, 7.603, 5.88], [5.889, 0.701, 10.661], [1.143, 5.012, 9.974], [3.202, 5.847, 8.881], [1.643, 6.27, 9.072], [2.062, 2.992, 5.445], [9.553, 6.292, 5.854], [6.739, 4.906, 8.254], [4.602, 10.347, 5.889], [10.162, 10.208, 6.322], [0.714, 2.523, 7.632], [4.682, 3.587, 5.008], [3.867, 2.398, 7.351], [9.367, 0.658, 12.314], [2.238, 1.499, 12.265], [0.279, 1.008, 5.525], [8.974, 2.408, 9.046], [8.451, 8.624, 9.168], [3.622, 2.554, 5.731], [1.568, 7.564, 10.068], [4.719, 1.402, 11.521], [5.088, 0.207, 14.251], [6.201, 0.14, 6.057], [4.479, 6.776, 8.724], [0.992, 7.873, 11.599], [0.38, 1.148, 10.123], [4.22, 1.172, 8.377], [3.106, 1.08, 9.569], [7.399, 4.626, 5.12], [4.439, 8.884, 5.182], [8.222, 4.952, 7.567], [5.248, 6.187, 5.086], [5.661, 1.087, 9.094], [1.017, 6.368, 7.562], [5.783, 4.693, 5.503], [9.318, 7.638, 8.19], [10.136, 7.045, 11.748], [2.207, 4.634, 11.158], [6.06, 9.672, 11.098], [3.215, 1.798, 11.03], [8.463, 3.528, 11.616], [8.778, 4.847, 6.02], [6.596, 0.529, 13.618], [7.301, 9.563, 6.56], [8.658, 9.953, 5.781], [4.638, 4.996, 13.609], [1.914, 7.512, 12.99], [10.303, 7.266, 6.946], [7.236, 1.589, 10.962], [10.142, 0.188, 7.876], [4.367, 7.405, 7.251], [7.952, 2.902, 10.194], [7.586, 9.566, 8.162], [0.325, 8.695, 6.292], [10.347, 1.604, 8.644], [0.586, 2.57, 6.017], [3.074, 3.366, 10.713], [6.732, 8.081, 6.157], [9.271, 9.57, 10.172], [4.652, 7.95, 9.833], [8.84, 9.468, 19.978], [5.341, 6.745, 20.177], [1.842, 8.219, 21.562], [7.116, 5.336, 18.362], [3.583, 1.823, 21.986], [0.088, 0.382, 20.456], [5.334, 4.215, 19.98], [0.088, 5.631, 20.463], [5.471, 5.052, 16.081], [5.343, 8.218, 21.567], [5.889, 8.044, 16.722], [7.472, 2.911, 17.571], [7.089, 0.381, 20.464], [3.479, 0.252, 18.403], [7.087, 1.82, 21.992], [5.088, 2.36, 16.976], [0.091, 9.514, 21.93], [1.839, 6.744, 20.175], [1.686, 0.13, 14.354], [8.919, 4.31, 17.884], [1.837, 1.495, 20.171], [8.815, 8.246, 16.976], [8.835, 2.967, 21.567], [2.039, 9.375, 17.872], [3.304, 6.907, 15.197], [5.663, 0.023, 15.812], [8.06, 1.975, 13.038], [3.359, 9.606, 16.29], [1.835, 2.967, 21.564], [7.094, 9.514, 21.94], [3.947, 5.322, 18.214], [0.962, 5.437, 15.023], [3.59, 7.075, 21.986], [9.103, 7.226, 14.547], [10.293, 2.938, 17.257], [5.556, 4.034, 17.905], [0.21, 3.511, 15.483], [2.531, 8.87, 14.683], [0.087, 1.82, 21.988], [3.589, 5.632, 20.461], [8.84, 6.745, 20.176], [6.769, 1.797, 16.119], [4.406, 6.703, 16.86], [8.838, 1.498, 20.174], [2.612, 5.639, 13.773], [3.631, 8.069, 18.195], [3.593, 9.517, 21.938], [0.092, 7.072, 21.991], [10.302, 5.866, 18.136], [8.849, 10.01, 17.781], [5.346, 9.465, 19.981], [5.339, 1.494, 20.178], [9.16, 4.954, 15.941], [8.842, 8.218, 21.564], [7.088, 5.63, 20.465], [1.921, 2.803, 14.658], [6.676, 3.096, 14.506], [3.588, 0.381, 20.46], [7.078, 4.263, 21.941], [1.845, 9.466, 19.977], [0.237, 10.432, 18.236], [5.335, 2.969, 21.566], [8.342, 0.319, 16.001], [9.435, 2.887, 14.112], [5.064, 9.682, 17.728], [8.829, 4.217, 19.983], [7.092, 7.071, 21.992], [1.835, 4.216, 19.981], [10.153, 6.799, 16.314], [0.08, 4.263, 21.937], [3.584, 4.266, 21.938], [6.93, 0.077, 18.278], [1.299, 4.573, 12.511], [4.816, 5.881, 12.303], [4.054, 1.439, 14.183], [1.146, 8.245, 16.291], [5.602, 4.321, 14.7], [9.456, 5.449, 13.053], [7.466, 8.725, 15.004], [3.337, 5.725, 11.682], [4.379, 9.332, 13.807]]}, "structure_after_r2SCAN": {"cell_angstrom": [10.5, 10.5, 27.0], "elements": "O Si O O Si O O O Si O O O Si Si O O Si O O Si Si Si O O O O O O O Si Si O O Si O Si Si O Si O O O O O O O Si O O Si O Si O Si O Si O O O Si O O O Si O O Si Si O O O O O O Hf O O Hf O Hf O Hf O O Hf O O O O O O Hf O O Hf Hf O O Hf O Hf O O O O O O Hf Hf Hf O Hf O Hf Hf O Hf O O O O Hf O O O Hf Hf O O Hf O O O Hf O O Hf O O O Hf O O O O Be O O Be La La O O", "tags": "111010011110011110000000011011011100110100001000111110100110100100001011222122221211212122112121111122112111112221121122112212211222121112221221111111111", "positions_angstrom": [[0.976, 9.528, 11.609], [10.284, 10.498, 11.093], [5.937, 6.095, 8.919], [5.727, 4.44, 7.096], [6.0, 8.086, 10.757], [9.86, 3.636, 5.696], [4.069, 10.345, 7.435], [7.46, 7.783, 10.082], [2.626, 1.611, 13.878], [6.869, 3.84, 9.475], [5.864, 7.038, 11.977], [3.89, 1.062, 5.092], [5.192, 7.603, 5.88], [5.961, 0.746, 10.617], [1.169, 5.03, 9.95], [3.222, 5.822, 8.834], [1.673, 6.27, 9.045], [2.062, 2.992, 5.445], [9.553, 6.292, 5.854], [6.739, 4.906, 8.254], [4.602, 10.347, 5.889], [10.162, 10.208, 6.322], [0.714, 2.523, 7.632], [4.682, 3.587, 5.008], [3.867, 2.398, 7.351], [9.472, 0.627, 12.331], [2.342, 1.578, 12.253], [0.279, 1.008, 5.525], [8.983, 2.434, 8.98], [8.474, 8.641, 9.168], [3.622, 2.554, 5.731], [1.657, 7.593, 9.989], [4.814, 1.502, 11.458], [5.273, 0.338, 14.108], [6.201, 0.14, 6.057], [4.479, 6.776, 8.724], [1.103, 7.909, 11.525], [0.391, 1.184, 10.117], [4.22, 1.172, 8.377], [3.134, 1.055, 9.581], [7.399, 4.626, 5.12], [4.439, 8.884, 5.182], [8.222, 4.952, 7.567], [5.248, 6.187, 5.086], [5.685, 1.118, 9.05], [1.017, 6.368, 7.562], [5.783, 4.693, 5.503], [9.318, 7.638, 8.19], [10.24, 7.096, 11.656], [2.268, 4.652, 11.106], [6.086, 9.707, 11.024], [3.29, 1.843, 10.998], [8.537, 3.566, 11.544], [8.778, 4.847, 6.02], [6.752, 0.597, 13.419], [7.301, 9.563, 6.56], [8.658, 9.953, 5.781], [4.79, 4.954, 13.475], [2.057, 7.561, 12.869], [10.303, 7.266, 6.946], [7.342, 1.584, 10.894], [10.142, 0.188, 7.876], [4.367, 7.405, 7.251], [7.992, 2.921, 10.152], [7.586, 9.566, 8.162], [0.325, 8.695, 6.292], [10.347, 1.604, 8.644], [0.586, 2.57, 6.017], [3.098, 3.383, 10.601], [6.732, 8.081, 6.157], [9.31, 9.579, 10.167], [4.662, 7.962, 9.814], [9.125, 9.728, 19.749], [5.625, 7.005, 19.948], [2.126, 8.479, 21.334], [7.364, 5.599, 18.126], [3.867, 2.084, 21.758], [0.372, 0.643, 20.228], [5.618, 4.476, 19.751], [0.372, 5.892, 20.234], [5.715, 5.256, 15.877], [5.628, 8.478, 21.338], [6.17, 8.215, 16.528], [7.657, 3.125, 17.479], [7.373, 0.641, 20.235], [3.76, 0.441, 18.147], [7.371, 2.081, 21.763], [5.27, 2.599, 16.783], [0.375, 9.774, 21.701], [2.123, 7.005, 19.946], [1.881, 0.277, 14.382], [9.111, 4.529, 17.692], [2.122, 1.755, 19.942], [9.114, 8.491, 16.789], [9.119, 3.228, 21.339], [2.327, 9.555, 17.671], [3.554, 7.024, 14.97], [5.881, 0.184, 15.655], [8.235, 2.048, 12.993], [3.665, 9.619, 16.087], [2.12, 3.227, 21.335], [7.378, 9.775, 21.711], [4.194, 5.56, 18.008], [1.19, 5.574, 14.965], [3.875, 7.335, 21.758], [9.312, 7.383, 14.385], [10.434, 3.077, 17.115], [5.788, 4.268, 17.704], [0.412, 3.642, 15.365], [2.741, 8.975, 14.493], [0.372, 2.08, 21.759], [3.873, 5.892, 20.233], [9.124, 7.005, 19.947], [6.97, 1.939, 16.087], [4.648, 6.924, 16.645], [9.122, 1.758, 19.945], [2.781, 5.675, 13.696], [3.915, 8.248, 18.063], [3.877, 9.777, 21.709], [0.376, 7.332, 21.762], [10.54, 6.059, 17.926], [9.153, 10.262, 17.551], [5.63, 9.726, 19.753], [5.623, 1.754, 19.949], [9.37, 5.111, 15.729], [9.126, 8.479, 21.335], [7.372, 5.89, 20.236], [2.165, 2.983, 14.583], [6.896, 3.178, 14.394], [3.872, 0.641, 20.232], [7.363, 4.523, 21.712], [2.129, 9.726, 19.748], [0.534, 10.646, 18.002], [5.619, 3.229, 21.337], [8.607, 0.545, 15.745], [9.664, 3.012, 13.966], [5.339, 9.822, 17.564], [9.114, 4.478, 19.754], [7.377, 7.331, 21.763], [2.12, 4.476, 19.752], [10.398, 6.983, 16.137], [0.365, 4.523, 21.708], [3.868, 4.526, 21.709], [7.206, 0.35, 18.011], [1.391, 4.632, 12.47], [4.921, 5.852, 12.197], [4.245, 1.577, 14.101], [1.4, 8.382, 16.11], [5.786, 4.384, 14.573], [9.527, 5.514, 12.994], [7.739, 8.946, 14.828], [3.446, 5.714, 11.58], [4.538, 9.498, 13.605]]}, "run_times": ["melt and quench of 2 cells with the learned potential PET-MAD, 64 runs (153 atoms): 1,815 to 4,744 s each on 4 vCPUs (AMD EPYC, Intel Xeon).", "r²SCAN relaxation, 127 runs (153 atoms): 96 to 649 s each on 16 vCPUs (AMD EPYC, Intel Xeon).", "HSE06 single point, 4 runs (153 atoms): 370 to 755 s each on 16 vCPUs (AMD EPYC, Intel Xeon)."]}